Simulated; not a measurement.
{"series": "Core levels after adsorption of the compounds MMe3 on β-Si₃N₄(0001) with 6.0 NH₂ and 6.0 NH per nm²", "what_changes": "the central atom M", "about": "These values are gathered from the members' own records, and the series may have further members that aren't given here. A pair of members is compared in the methods that have both. The methods disagree on it if two put it in opposite orders, each by more than any stated margin, and it's otherwise too close to tell if one is within that margin. Signs are counted likewise. A percentage is null where the mean size is within the margin. Agreement between methods doesn't show that they're right.", "quantities": [{"quantity": "shift of the named atom's line from the free molecule's, in eV", "methods_and_checks": ["Plane-wave PAW DFT in VASP 6.6.1, as the difference of total energies with and without a core hole, corrected on a surface for the hole's periodic images. Each functional takes the same structure, which r²SCAN+rVV10 in our DFT code relaxed, mostly from a learned potential's proposal. Each element's binding energies are tied to one measured line, so the functionals' agreement on their size shows little, and it's their changes between members that test them. The runs have a frozen core, and on our test molecules r²SCAN's 2p shifts of Al, Si, P and S were on average 6 to 7% larger than all-electron PySCF's, by up to 0.6 eV, and some metals' were off by as large a share or more. A small shift whose initial- and final-state parts nearly cancel can be off by a larger one. A member with unlike atoms of an element gives the sort that its note names. Unless the quantity names an element, that atom can be of another element from one member to the next, as the one that binds comes first. Outside metals each face has its own zero, its vacuum level, so a change of binding energy between faces includes that of their potentials, and spectra wouldn't show it as it stands. Members can differ in their site and coverage, and their own records have the known errors."], "members": [{"member": "BMe3", "note": "1s of B in BMe3, bonded to 3 C, and to N of the surface; counted from free BMe3's B bonded to 3 C; its sort is unchecked against measurements", "r²SCAN": -3.69, "HSE06": -3.79, "PBEsol": -3.71}, {"member": "AlMe3", "note": "2p3/2 of Al in AlMe3, bonded to 3 C, and to N of the surface; counted from free AlMe3's Al bonded to 3 C; its sort is unchecked against measurements", "r²SCAN": -3.33, "HSE06": -3.37, "PBEsol": -3.39}, {"member": "GaMe3", "note": "2p3/2 of Ga in GaMe3, bonded to 3 C, and to N of the surface; counted from free GaMe3's Ga bonded to 3 C; its sort is unchecked against measurements", "r²SCAN": -3.12, "HSE06": -3.13, "PBEsol": -3.15}, {"member": "InMe3", "note": "3d5/2 of In in InMe3, bonded to 3 C, and to N of the surface; counted from free InMe3's In bonded to 3 C; its sort is unchecked against measurements", "r²SCAN": -2.84, "HSE06": -2.85, "PBEsol": -2.86}], "agreement": {"margin": 0.1, "all methods": {"on_each_member's_sign": {"agree": 4, "disagree": 0}, "on_each_pair's_order": {"agree": 6, "disagree": 0}}, "HSE06 against r²SCAN": {"on_each_member's_sign": {"agree": 4, "disagree": 0}, "on_each_pair's_order": {"agree": 6, "disagree": 0}, "mean_difference": -0.04, "mean_absolute_difference_as_percent_of_the_mean_size": 1.2, "mean_absolute_difference_in_changes_between_members_as_percent_of_their_mean_size": 10.9}, "PBEsol against r²SCAN": {"on_each_member's_sign": {"agree": 4, "disagree": 0}, "on_each_pair's_order": {"agree": 6, "disagree": 0}, "mean_difference": -0.0325, "mean_absolute_difference_as_percent_of_the_mean_size": 1.0, "mean_absolute_difference_in_changes_between_members_as_percent_of_their_mean_size": 4.7}}}, {"quantity": "C 1s binding energy from the clean face's vacuum level, in eV", "methods_and_checks": ["Plane-wave PAW DFT in VASP 6.6.1, as the difference of total energies with and without a core hole, corrected on a surface for the hole's periodic images. Each functional takes the same structure, which r²SCAN+rVV10 in our DFT code relaxed, mostly from a learned potential's proposal. Each element's binding energies are tied to one measured line, so the functionals' agreement on their size shows little, and it's their changes between members that test them. The runs have a frozen core, and on our test molecules r²SCAN's 2p shifts of Al, Si, P and S were on average 6 to 7% larger than all-electron PySCF's, by up to 0.6 eV, and some metals' were off by as large a share or more. A small shift whose initial- and final-state parts nearly cancel can be off by a larger one. A member with unlike atoms of an element gives the sort that its note names. Unless the quantity names an element, that atom can be of another element from one member to the next, as the one that binds comes first. Outside metals each face has its own zero, its vacuum level, so a change of binding energy between faces includes that of their potentials, and spectra wouldn't show it as it stands. Members can differ in their site and coverage, and their own records have the known errors."], "members": [{"member": "BMe3", "note": "1s of C in BMe3, bonded to 3 H and B; its sort is unchecked against measurements", "r²SCAN": 287.05, "HSE06": 287.04, "PBEsol": 287.09}, {"member": "AlMe3", "note": "1s of C in AlMe3, bonded to 3 H and Al; its sort is unchecked against measurements", "r²SCAN": 286.92, "HSE06": 286.93, "PBEsol": 287.0}, {"member": "GaMe3", "note": "1s of C in GaMe3, bonded to 3 H and Ga; its sort is unchecked against measurements", "r²SCAN": 287.19, "HSE06": 287.2, "PBEsol": 287.27}, {"member": "InMe3", "note": "1s of C in InMe3, bonded to 3 H and In; its sort is unchecked against measurements", "r²SCAN": 287.17, "HSE06": 287.2, "PBEsol": 287.27}], "agreement": {"margin": 0.1, "all methods": {"on_each_member's_sign": {"agree": 4, "disagree": 0}, "on_each_pair's_order": {"agree": 4, "disagree": 0, "too_close_to_tell": 2}}, "HSE06 against r²SCAN": {"on_each_member's_sign": {"agree": 4, "disagree": 0}, "on_each_pair's_order": {"agree": 5, "disagree": 0, "too_close_to_tell": 1}, "mean_difference": 0.01, "mean_absolute_difference_as_percent_of_the_mean_size": 0.0, "mean_absolute_difference_in_changes_between_members_as_percent_of_their_mean_size": 12.9}, "PBEsol against r²SCAN": {"on_each_member's_sign": {"agree": 4, "disagree": 0}, "on_each_pair's_order": {"agree": 4, "disagree": 0, "too_close_to_tell": 2}, "mean_difference": 0.075, "mean_absolute_difference_as_percent_of_the_mean_size": 0.0, "mean_absolute_difference_in_changes_between_members_as_percent_of_their_mean_size": 19.4}}}, {"quantity": "shift from the substrate's own line, of a surface atom that the species has changed, in eV", "methods_and_checks": ["Plane-wave PAW DFT in VASP 6.6.1, as the difference of total energies with and without a core hole, corrected on a surface for the hole's periodic images. Each functional takes the same structure, which r²SCAN+rVV10 in our DFT code relaxed, mostly from a learned potential's proposal. Each element's binding energies are tied to one measured line, so the functionals' agreement on their size shows little, and it's their changes between members that test them. The runs have a frozen core, and on our test molecules r²SCAN's 2p shifts of Al, Si, P and S were on average 6 to 7% larger than all-electron PySCF's, by up to 0.6 eV, and some metals' were off by as large a share or more. A small shift whose initial- and final-state parts nearly cancel can be off by a larger one. A member with unlike atoms of an element gives the sort that its note names. Unless the quantity names an element, that atom can be of another element from one member to the next, as the one that binds comes first. Outside metals each face has its own zero, its vacuum level, so a change of binding energy between faces includes that of their potentials, and spectra wouldn't show it as it stands. Members can differ in their site and coverage, and their own records have the known errors."], "members": [{"member": "BMe3", "note": "1s of surface N bonded to 2 H and Si, and to B of the species; its sort is unchecked against measurements", "r²SCAN": 2.36, "HSE06": 2.39, "PBEsol": 2.22}, {"member": "AlMe3", "note": "1s of surface N bonded to 2 H and Si, and to Al of the species; its sort is unchecked against measurements", "r²SCAN": 2.28, "HSE06": 2.29, "PBEsol": 2.09}, {"member": "GaMe3", "note": "1s of surface N bonded to 2 H and Si, and to Ga of the species; its sort is unchecked against measurements", "r²SCAN": 2.12, "HSE06": 2.13, "PBEsol": 1.96}, {"member": "InMe3", "note": "1s of surface N bonded to 2 H and Si, and to In of the species; its sort is unchecked against measurements", "r²SCAN": 1.97, "HSE06": 1.98, "PBEsol": 1.82}], "agreement": {"margin": 0.1, "all methods": {"on_each_member's_sign": {"agree": 4, "disagree": 0}, "on_each_pair's_order": {"agree": 5, "disagree": 0, "too_close_to_tell": 1}}, "HSE06 against r²SCAN": {"on_each_member's_sign": {"agree": 4, "disagree": 0}, "on_each_pair's_order": {"agree": 5, "disagree": 0, "too_close_to_tell": 1}, "mean_difference": 0.015, "mean_absolute_difference_as_percent_of_the_mean_size": 0.7, "mean_absolute_difference_in_changes_between_members_as_percent_of_their_mean_size": 4.5}, "PBEsol against r²SCAN": {"on_each_member's_sign": {"agree": 4, "disagree": 0}, "on_each_pair's_order": {"agree": 5, "disagree": 0, "too_close_to_tell": 1}, "mean_difference": -0.16, "mean_absolute_difference_as_percent_of_the_mean_size": 7.3, "mean_absolute_difference_in_changes_between_members_as_percent_of_their_mean_size": 12.0}}}]}